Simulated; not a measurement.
{"formula": "ScGa2Al3", "space_group": "C2/c", "property": "optical response and colour of a metal", "method": {"name": "r²SCAN", "program": "dft", "known_error": "In our tests on 21 metals, its reflectance near 633 nm missed the measured one by 4 percentage points in the median, but by 19 to 28 in copper, TiN and AuAl₂, and in an earlier test by 38 in VN."}, "notes": ["The spectrum is that of independent particles, without local fields or spin–orbit coupling. The free electrons' damping isn't calculated, but taken as 0.1 eV. The transitions between bands are smeared by 0.1 eV, and their lifetimes, which would smooth peaks and dips, are left out.", "A reflectance is a flat surface's at normal incidence, and the colour is that of its mirror reflection in daylight. They and ε are means over polarisations. The film is free-standing and has that mean ε, and the sunlight is AM1.5G. The sphere is far smaller than the wavelength, and a value for a range is a mean over photon energy.", "The lowest plasmon is taken as the first energy at which ε₁ rises through zero with an ε₂ under 2, or under 5 if that zero is sharp. The strongest peak of energy loss can lie far higher. Over 8 eV ε₁ often grazes zero, so the plasmon can be many eV wide, and another zero could have counted. Its energy hasn't been tested against measurement."], "structure": {"cell": {"a": 5.689, "b": 9.18, "c": 7.792, "beta": 90.55}, "sites": [["Sc", "4e", 0, 0.1175, 0.25], ["Ga", "8f", 0.2473, 0.3728, 0.4185], ["Al", "4e", 0, 0.6164, 0.25], ["Al", "8f", 0.2395, 0.3726, 0.0854]], "relaxed_in": "r²SCAN", "starting_structure": "a calculated one from the Alexandria database"}, "values": {"unscreened_plasma_energy_of_free_electrons_eV": 5.75, "least_unscreened_plasma_energy_over_polarisations_eV": 5.18, "polarisation_of_plasmon_and_onset": "in the direction in which the crystal conducts best", "lowest_plasmon_eV": 14.95, "interband_onset_eV": null, "reflectance_percent": {"450 nm": 70, "550 nm": 70, "633 nm": 70, "650 nm": 70}, "permittivity_at_633_nm": {"ε1": -14, "ε2": 39}, "interband_ε2": {"0.5 eV": 100, "0.75 eV": 72, "1 eV": 57, "1.25 eV": 52, "1.5 eV": 45, "2 eV": 37, "3 eV": 21, "5 eV": 6.4}, "plasmonic_quality_−ε1/ε2_at_633_nm": 0.35, "colour_CIELAB": {"L*": 87, "a*": 0, "b*": 0, "C*": 1}, "sunlight_absorbed_by_an_opaque_piece_percent": 28, "daylight_through_a_10_nm_film_percent": 11, "width_of_hyperbolic_range_eV": 0.0, "absorption_of_a_small_sphere_in_water_um2_per_um3": {"400 to 700 nm": 7.9, "700 to 1350 nm": 2.7}, "mean_interband_ε2_from_800_to_2500_nm": 62}, "ground_state": {"method": "r²SCAN", "program": "dft", "energy_above_hull_meV_per_atom": 71, "magnetic_order": "none"}, "notes_on_the_results": {"notes": ["The free electrons' plasma energy is 5.75 eV (6.4 along b, 5.6 at 14° from c and 5.2 at 14° from a). The plasmon is given for light polarised in the direction in which the crystal conducts best. With the transitions between bands, the lowest plasmon lies at 14.95 eV, where that polarisation's ε₁ rises through zero and ε₂, with the free electrons' part, is 0.07.", "For light polarised in the direction in which the crystal conducts best, the ε₂ of the transitions between bands is already over 1 at 0.3 eV, the lowest energy that is looked at, so no onset is given. A clear window, in which it stays under 1 just above the plasmon, is looked for only where the plasmon lies under 5 eV.", "At 633 nm, depending on the polarisation, the reflectance runs from 67 to 73%, a contrast of 6 points.", "The absorption of a small sphere of it in water has no strong, clear peak between 0.5 and 5 eV, but rises to 46 μm² per μm³ by 5 eV. The sphere's plasmon needs ε₁ near −3.5 and a small ε₂.", "From 1.41 eV to 1.68 eV, ε₁ is negative for one polarisation and positive for another. But to count as hyperbolic it has to be larger in size than ε₂ in both, and no such range is 0.05 eV wide. Within that stretch it comes nearest at 1.56 eV, where ε is −19 + 44i along b and 2.8 + 44i at 3° from a."]}, "run_times": {"this_property": ["r²SCAN single point with independent-particle optics (12 atoms, 288 k-points, 72-point k-mesh for the optics, 120 bands, k·p interpolation between the k-points): 36 s on 16 vCPUs (AMD EPYC)."]}}